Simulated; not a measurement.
{"formula": "Ba3Sc4O9", "space_group": "R-3", "property": "lattice thermal conductivity", "of": {"temperature_K": 300}, "method": {"name": "the phonons' Boltzmann equation with three-phonon, four-phonon and isotope scattering, and wave-like tunnelling between branches, on forces from r²SCAN", "program": "The DFT code, phono3py 4.13 and FourPhonon 1.3, with our own scripts for the force constants", "known_error": "In our test of r²SCAN near 300 K on 7 crystals with such strongly damped phonons, it was typically a factor of 1.4 from the measured value, and mostly too low."}, "notes": ["The crystal is taken as perfectly ordered, and any mixing of its elements on one kind of site, as in a solid solution, would usually lower the conductivity, and greatly if their masses differ widely.", "The conductivity is a mean over directions, for the perfect lattice as it is at 0 K, whether or not that survives to this temperature.", "The force constants were fitted to the forces in 86 randomly displaced supercells, with Born charges found by perturbation theory with r²SCAN.", "The strongest bonds set the cubic forces' share, which says little of a loosely held atom.", "The carriers' medians are weighted by the heat that each mode carries, and that of the free path needn't be the product of the other two. These medians follow whichever modes still carry the heat, so more scattering can raise them.", "Branches are counted from the lowest at each wavevector.", "The phonons' mesh has 441 wavevectors, and a listed mode's share of the heat is that of all its equivalent wavevectors together. The modes nearest Γ also stand for the longer waves that the mesh misses, so their shares, and those of the lowest frequencies, depend on the mesh.", "Tunnelling between branches is in the conductivity, and is left out of the shares of the heat and of the medians.", "The grains' walls are taken to scatter every phonon. The values by axis within one grain have the bulk crystal's tunnelling.", "An element's sites are numbered in the order in which the structure lists them.", "Wavevectors q are in the reciprocal axes of the conventional cell.", "The remaining notes are on the crystal's structure and ground state.", "The gap in r²SCAN is typically 20 to 30% too narrow, by our tests."], "caution": "Some of these results are doubtful; see the notes after them.", "values": {"conductivity_W_per_m_K": 2.6, "conductivity_by_axis_W_per_m_K": {"a": 2.6, "b": 2.6, "c": 2.5}, "isotopically_pure_conductivity_W_per_m_K": 2.6, "conductivity_in_100_nm_grains_W_per_m_K": 2.3, "conductivity_by_axis_within_one_100_nm_grain_W_per_m_K": {"a": 2.4, "b": 2.4, "c": 2.1}, "frequency_below_which_heat_is_carried_in_100_nm_grains_cm-1": {"50%": 113, "90%": 336}, "percent_of_heat_by_the_lowest_three_branches_in_100_nm_grains": 40, "lattice_thermal_diffusivity_mm2_per_s": 1.1, "isochoric_heat_capacity_MJ_per_m3_K": 2.36, "heat_carriers": {"median_free_path_nm": 3.6, "median_speed_km_per_s": 2.4, "median_lifetime_ps": 2.7, "percent_of_heat_capacity_that_carries_half_the_heat": 3.0}, "frequency_below_which_heat_is_carried_cm-1": {"50%": 82, "90%": 326}, "percent_of_heat_by_frequency_cm-1": {"0 to 50": 32, "50 to 100": 22, "100 to 150": 9, "150 to 200": 9, "200 to 250": 8, "250 to 300": 6, "300 to 350": 7, "350 to 400": 3, "over 400": 4}, "percent_of_heat_by_branch": {"1": 16, "2": 21, "3": 11, "4": 3, "5": 1, "6": 2, "7 to 48": 47}, "modes_that_carry_the_most_heat": [{"branch": 2, "at": "q = (1/7, 0, 0)", "equivalent_wavevectors": 6, "frequency_cm-1": 35, "speed_km_per_s": 3.3, "lifetime_ps": 16, "percent_of_heat": 5.0}, {"branch": 1, "at": "q = (1/7, 0, 0)", "equivalent_wavevectors": 6, "frequency_cm-1": 26, "speed_km_per_s": 2.4, "lifetime_ps": 22, "percent_of_heat": 3.5}, {"branch": 1, "at": "q = (1/7, 0, 1/3)", "equivalent_wavevectors": 6, "frequency_cm-1": 37, "speed_km_per_s": 3.2, "lifetime_ps": 12, "percent_of_heat": 3.0}, {"branch": 1, "at": "q = (0, 1/7, 1/3)", "equivalent_wavevectors": 6, "frequency_cm-1": 35, "speed_km_per_s": 3.0, "lifetime_ps": 13, "percent_of_heat": 2.8}, {"branch": 2, "at": "q = (0, 1/7, 1/3)", "equivalent_wavevectors": 6, "frequency_cm-1": 36, "speed_km_per_s": 2.9, "lifetime_ps": 13, "percent_of_heat": 2.5}, {"branch": 1, "at": "q = (0, 0, 1/3)", "equivalent_wavevectors": 2, "frequency_cm-1": 14, "speed_km_per_s": 2.8, "lifetime_ps": 80, "percent_of_heat": 2.5}, {"branch": 2, "at": "q = (0, 0, 1/3)", "equivalent_wavevectors": 2, "frequency_cm-1": 14, "speed_km_per_s": 2.8, "lifetime_ps": 80, "percent_of_heat": 2.5}, {"branch": 3, "at": "q = (0, 0, 1/3)", "equivalent_wavevectors": 2, "frequency_cm-1": 33, "speed_km_per_s": 6.7, "lifetime_ps": 14, "percent_of_heat": 2.4}], "heat_capacity_weighted_anharmonic_linewidth_percent_of_frequency": 4.1, "cubic_forces_at_classical_thermal_displacements_percent_of_harmonic": 13, "four_phonon_percent_of_heat_carrying_phonons_scattering": 13, "tunnelling_percent_of_conductivity": 26}, "structure": {"cell": {"a": 5.791, "c": 23.806}, "sites": [["Ba", "3a", 0, 0, 0], ["Ba", "6c", 0, 0, 0.4213], ["Sc", "6c", 0, 0, 0.1577], ["Sc", "6c", 0, 0, 0.2821], ["O", "9e", 0.5, 0, 0], ["O", "18f", 0.011, 0.4824, 0.4438]], "relaxed_in": "r²SCAN", "starting_structure": "a guess, made by putting other elements into another crystal's structure, and relaxing or resizing it with learned potentials"}, "ground_state": {"method": "r²SCAN", "program": "dft", "energy_above_hull_meV_per_atom": 0, "magnetic_order": "none"}, "notes_on_the_results": {"notes": ["The conductivity would be 15% higher without four-phonon scattering, and 2% lower in the relaxation-time approximation.", "Our own correction for the longest sound waves, which phono3py's mesh samples poorly, gives 7% of the conductivity.", "Tunnelling isn't calculated again for the mean values without four-phonon scattering, with one isotope of each element and in grains, but is held at 0.67 W/(m K).", "By the fitted force constants, the lowest optical mode at Γ is 61 cm⁻¹, moving the atoms mostly along c, with 85% of its kinetic energy on Ba (79% on Ba1) and 10% on O; and the lowest mode of the waves that double the cell, at q = (0, 0, 3/2), is 27 cm⁻¹, moving the atoms mostly perpendicular to c, with 89% of its kinetic energy on O (72% on O2 and 17% on O1) and 11% on Ba. Under 40 cm⁻¹ the fit can be off by tens of cm⁻¹, and can hide a weak instability.", "At 300 K its phonons are strongly damped. Heat then also shifts their frequencies, which is left out, and can change the value by a third or more.", "In its harmonic spectrum, by frozen waves, a mode at Γ or on the zone's boundary is too soft, beside the calculation's noise, to be sure of its frequency or that it's real."]}, "run_times": {"this_property": ["Drawing of randomly displaced supercells: 2 s on 4 vCPUs (AMD EPYC).", "r²SCAN single point, 74 runs: from 8 s (64 atoms, 6 k-points) to 27 s (80 atoms, 2×2×2 k-mesh) on 16 vCPUs (AMD EPYC), summing to 19 min.", "r²SCAN single point, 16 runs: from 18 s (64 atoms, 3 k-points) to 29 s (48 atoms, 2×2×2 k-mesh) on 4 vCPUs (AMD EPYC), summing to 6.2 min.", "r²SCAN DFPT permittivity and Born charges with their ground state (16 atoms, 49 k-points, further k-points of its own for the field's response): 16 s on 16 vCPUs (AMD EPYC).", "phono3py and FourPhonon, phonon Boltzmann transport with three-phonon scattering and randomly sampled four-phonon processes, after a fit of force constants to given forces (16 atoms, 441 three-phonon q-points): 7.0 min on 16 vCPUs (AMD EPYC).", "Together these used 7.3 vCPU-hours."]}}